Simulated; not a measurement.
{"formula": "Rb2GdYSe4", "space_group": "P-3m1", "property": "band gap", "method": {"name": "HSE06, without phonons or spin–orbit coupling", "program": "dft", "known_error": "In our tests on 150 semiconductors to which it gave 1 to 4 eV, HSE06 missed the measured gap by 0.3 eV on average, and was up to about 1 eV too narrow in ionic ones."}, "notes": ["Whether the gap is direct is judged in the zone of the magnetic cell, which is twice as large as the crystal's primitive cell and folds its bands.", "HSE06 with spin–orbit coupling isn't set up here for magnets.", "The remaining notes are on the crystal's structure and ground state.", "r²SCAN+rVV10 can choose the wrong magnetic order, or give one to a crystal that really has none."], "values": {"band_gap_eV": 2.79, "gap_type": "direct", "least_direct_gap_eV": 2.79, "band_gap_with_spin_orbit_eV": null}, "structure": {"cell": {"a": 4.215, "c": 15.823}, "sites": [["Rb", "2d", "1/3", "2/3", 0.2509], ["Gd", "1a", 0, 0, 0], ["Y", "1b", 0, 0, 0.5], ["Se", "2d", "1/3", "2/3", 0.5983], ["Se", "2d", "1/3", "2/3", 0.8999]], "relaxed_in": "r²SCAN+rVV10", "starting_structure": "a calculated one from the Open Quantum Materials Database"}, "ground_state": {"method": "r²SCAN+rVV10", "program": "dft", "energy_above_hull_meV_per_atom": 2, "band_gap_eV": 2.32, "magnetic_order": "antiferromagnetic"}, "run_times": {"this_property": ["HSE06 single point with band energies (16 atoms, 15 k-points, bands at 6 k-points, spin-polarised): 1.9 min on 16 vCPUs (Intel Xeon).", "PBEsol+U single point (16 atoms, 10 k-points, spin-polarised): 24 s on 4 vCPUs (Intel Xeon).", "HSE06 single point (16 atoms, 15 k-points, spin-polarised): 48 s on 16 vCPUs (Intel Xeon).", "Together these used 45 vCPU-minutes."]}}